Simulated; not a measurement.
{"formula": "HfC", "space_group": "Fm-3m", "property": "the elastic constants, and the bulk, shear and Young's moduli", "method": {"name": "small strains, starting from the crystal as relaxed in OFR2", "program": "VASP 6.6.1", "run_in": "OFR2", "as_run": ["VASP strained the relaxed crystal, in OFR2."], "in_general": "The cell is strained slightly along each independent direction, its atoms are relaxed, and the elastic constants are read from the stresses, in the ground state's own method and magnetic order. The moduli are Hill's means for a dense polycrystal at 0 K. They say how a perfect crystal gives at first, and nothing of when it yields or breaks. Our DFT code, VASP or ABINIT gives the forces and stresses, and our own scripts fit the constants to them. Outside our DFT code they also relax the atoms, and they correct VASP's stress for its cutoff."}, "notes": ["VASP strained the relaxed crystal, in OFR2."], "structure": {"cell": {"a": 4.632}, "sites": [["Hf", "4a", 0, 0, 0], ["C", "4b", 0.5, 0.5, 0.5]], "relaxed_in": "OFR2", "starting_structure": "a calculated one from the Materials Project"}, "values": {"bulk_modulus_in_GPa": 249, "shear_modulus_in_GPa": 189, "Young's_modulus_in_GPa": 453}, "notes_on_the_results": {"notes": ["Elastic constants in GPa (atoms relaxed under strains of about 2%): C₁₁ = 528, C₁₂ = 110, C₄₄ = 177.", "A polycrystal, by Hill's mean: bulk modulus 249 GPa, shear modulus 189 GPa, Young's modulus 453 GPa, Poisson's ratio 0.20."]}, "run_times": {"this_calculation": ["The learned potential PET-OMat, finite-difference Hessian to precondition DFT's relaxation, 2 runs (2 atoms): 1 s each on 4 vCPUs (Intel Xeon).", "VASP, OFR2 relaxation in a fixed cell for the elastic constants, 2 runs (2 atoms, 25×25×25 k-mesh, 1 step): 1.9 to 2.1 min each on 16 vCPUs (AMD EPYC).", "Together these used 65 vCPU-minutes."]}}